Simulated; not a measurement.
{"formula": "La3Pd4Si4", "space_group": "Immm", "property": "surface energy and work function", "of": {"face": "(1 1 4)", "termination": "Si, with Si at 0.27 Å and LaPd at 0.54 Å beneath it as cut"}, "method": {"name": "r²SCAN on a slab", "program": "dft", "known_error": "In our r²SCAN tests, work functions were 0.2 eV too low on average and up to 0.7 (37 faces of 16 crystals), and five elements' mean surface energies within 21% of measurement; compounds' are untested."}, "notes": ["The surface stress is rough: in our test on one face of a metal, it went from 0.8 to 1.9 N/m with the mesh and the thickness.", "The cut breaks 12.0 La–Pd (3.23 to 3.34 Å), 12.0 La–Si (3.23 to 3.28 Å), 7.2 Pd–Si (2.46 to 2.51 Å) and 2.4 Pd–Pd (3.03 Å) bonds per nm², for the two new faces together.", "The slab is bare and stoichiometric. A learned potential (PET-OMat) chose its cut and starting positions, from which r²SCAN relaxed it. A reconstruction may have been missed, and no other thickness was tried."], "structure": {"cell": {"a": 4.27, "b": 4.294, "c": 24.61}, "sites": [["La", "2a", 0, 0, 0], ["La", "4j", 0.5, 0, 0.3527], ["Pd", "4i", 0, 0, 0.2484], ["Pd", "4j", 0.5, 0, 0.0987], ["Si", "4i", 0, 0, 0.4511], ["Si", "4j", 0.5, 0, 0.1988]], "relaxed_in": "r²SCAN", "starting_structure": "a calculated one from the Materials Project", "slab": {"atoms": 44, "thickness_A": 10.9, "surface_cell": {"a": 6.06, "b": 14.04, "gamma": 77.7}}}, "values": {"surface_energy_J_per_m2": 1.08, "work_function_eV": 3.54, "tensile_surface_stress_averaged_over_directions_N_per_m": 0.6, "outer_atoms_move_out_from_slab_middle_A": {"Si": -0.28}}, "ground_state": {"method": "r²SCAN", "program": "dft", "energy_above_hull_meV_per_atom": 0, "magnetic_order": "none"}, "run_times": {"this_property": ["The learned potential PET-OMat, first guess at the structure, which DFT may not use (11 atoms): 10 s on 4 vCPUs (Intel Xeon).", "The learned potential PET-OMat, screening and relaxations of candidate slabs, 3 runs (at most 112 atoms): from 31 s (1 face) to 3.2 min (15 faces) on 16 vCPUs, summing to 4.8 min.", "r²SCAN relaxation in a fixed cell, 3 runs (18 k-points, cell with vacuum): from 91 s (44 atoms, 5 steps) to 2.1 min (55 atoms, 6 steps) on 16 vCPUs (AMD EPYC), summing to 5.5 min.", "r²SCAN single point, 6 runs: from 44 s (11 atoms, 864 k-points) to 1.8 min (55 atoms, 39 k-points, cell with vacuum) on 16 vCPUs (AMD EPYC), summing to 7.6 min.", "Together these used 4.8 vCPU-hours.", "These runs were for 3 cuts of its faces together."]}}